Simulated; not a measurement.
{"material": "amorphous Cu₇₅La₂₅", "nominal_atomic_percent": {"Cu": 75.0, "La": 25.0}, "how_its_cells_were_made": "The learned potential PET-MAD-S 1.6 cooled 6 melts of about 100 atoms (starting temperature 1500 to 1600 K) at 12 to 13 K/ps, with its pressure corrected to DFT's, to 45% of their starting temperature, and then to 300 K in a few ps. VASP, in r²SCAN at one k-point, without spin, then relaxed each glass's atoms and volume at 0 K. So fast a quench leaves more disorder than a real glass has, and the composition may really crystallise or unmix.", "cell": "Number 6 of 6. One cell's values scatter about the glass's.", "atoms_in_the_cell": {"Cu": 75, "La": 25}, "structure": {"method": "A learned potential's quench, relaxed in r²SCAN by VASP.", "cubic_cell_side_angstrom": 12.167, "positions_angstrom": {"Cu": [[7.67, 5.86, 9.51], [11.39, 9.56, 8.79], [7.84, 8.39, 10.91], [3.15, 6.28, 5.91], [11.56, 3.96, 2.21], [1.21, 0.82, 3.82], [6.07, 0.27, 8.12], [7.39, 1.31, 0.35], [9.19, 0.12, 11.39], [6.19, 2.34, 6.9], [4.78, 10.66, 9.15], [7.37, 1.42, 5.05], [0.67, 7.47, 8.92], [10.43, 3.33, 8.59], [3.89, 11.56, 7.13], [2.99, 2.05, 0.1], [2.94, 0.6, 2.1], [8.62, 3.16, 6.42], [10.43, 0.84, 8.86], [12.05, 10.98, 4.58], [5.82, 9.5, 3.64], [2.19, 1.76, 6.52], [11.65, 8.16, 0.82], [9.7, 8.88, 7.07], [8.99, 7.8, 0.87], [1.56, 4.24, 0.85], [0.59, 6.34, 4.83], [11.57, 5.48, 0.27], [0.21, 8.77, 3.24], [4.01, 3.46, 6.03], [0.87, 6.36, 2.12], [1.75, 9.03, 1.2], [0.54, 9.45, 10.94], [11.02, 4.29, 4.77], [9.32, 0.33, 1.61], [11.34, 11.5, 10.58], [10.66, 11.12, 6.97], [3.73, 5.09, 9.43], [8.02, 7.51, 5.62], [3.39, 5.61, 1.83], [1.17, 1.0, 11.04], [6.3, 3.59, 4.76], [11.82, 4.89, 9.95], [3.01, 7.01, 8.18], [2.05, 10.67, 3.38], [7.5, 3.79, 0.05], [0.47, 2.24, 8.93], [5.2, 7.78, 5.49], [7.4, 6.22, 11.94], [9.97, 9.88, 11.89], [9.26, 5.2, 0.9], [2.55, 9.12, 9.36], [4.52, 5.2, 4.23], [8.29, 5.08, 4.98], [8.53, 0.7, 7.07], [9.42, 4.67, 10.64], [5.02, 6.28, 0.22], [4.23, 10.66, 2.33], [6.04, 0.02, 10.69], [3.75, 4.27, 11.72], [5.41, 2.31, 11.46], [1.94, 11.63, 5.68], [7.82, 7.86, 8.21], [8.16, 8.94, 3.64], [6.88, 0.61, 2.75], [4.36, 8.51, 0.95], [5.12, 0.51, 0.99], [10.46, 9.03, 4.81], [4.0, 9.05, 7.31], [5.84, 4.67, 10.59], [1.68, 3.58, 10.62], [10.02, 9.53, 2.24], [11.22, 1.57, 2.93], [3.89, 10.12, 5.1], [1.04, 1.97, 1.54]], "La": [[7.72, 2.49, 9.48], [5.97, 5.43, 7.04], [3.06, 7.86, 3.5], [3.21, 11.06, 11.72], [10.96, 2.51, 11.71], [6.58, 6.67, 2.74], [10.35, 7.39, 10.4], [5.27, 7.81, 9.9], [11.39, 1.7, 6.07], [12.09, 11.36, 1.34], [8.7, 2.98, 2.9], [3.82, 2.13, 9.02], [5.12, 3.27, 1.95], [0.95, 8.81, 6.36], [9.23, 11.56, 4.31], [10.28, 6.62, 3.22], [1.27, 11.62, 8.56], [6.73, 10.15, 6.3], [1.41, 4.63, 7.55], [10.05, 5.92, 7.18], [7.15, 10.33, 0.94], [4.43, 0.79, 4.64], [1.82, 3.86, 3.88], [1.96, 6.72, 11.42], [8.46, 10.73, 9.21]]}}, "density": {"method": "The volume that VASP's r²SCAN gave after the learned potential's quench.", "known_error": "Against 31 measured amorphous metals it was 3% high on average, and its root-mean-square error in a change was 9%.", "g_per_cm3": 7.6}, "resistivity": {"method": "Calculated by the Kubo–Greenwood formula, in r²SCAN without spin, by our plane-wave PAW DFT code, at 500 eV on a shifted 3×3×3 mesh. The formula's delta function is broadened to a half-width of 0.1 eV at 1/e of its height. The conductivity is averaged over the axes. The structure is VASP's relaxed one, with no thermal motion, so the temperature enters only by the Fermi function. Spin–orbit coupling, localisation beyond the cell, and a real sample's impurities, voids and surfaces are left out.", "known_error": "It narrowly missed our bar on 93 measured amorphous metals with under 40% of Mn, Fe and Co. It was about 10% low on average, and the root-mean-square error of the logarithm was 26% (32% among films), against 53% for one constant. By a split made afterwards, the 71 that are based on transition metals give 21% against 28%, with 83% of clearly different pairs in the right order, where our bar is 85%. All ten that measure over 300 µΩ cm came out at 0.4 to 0.7 of that. Only one of the 93 held nitrogen, and none was a boride or phosphide of an early transition metal.", "cautions": ["Some of these results are doubtful; see the notes after them."], "at_300_k_microohm_cm": 126.0, "at_other_broadenings_microohm_cm": {"0.05 eV": 130.0, "0.2 eV": 130.0, "0.4 eV": 137.0}, "notes_on_the_results": {"cautions": ["In this cell, the program found no broadening at which the conductivity is level at 300 K.", "Among the checked alloys that were calculated at 100 to 200 µΩ cm, one constant did as well as this method (22%), so a small difference from another such alloy may not be real."]}}, "density_of_states": {"method": "Our sums over the same levels, in r²SCAN without spin, by our plane-wave PAW DFT code, each broadened by exp(−x²/s²) with s = 0.15 eV, and counting both spins.", "known_error": "It wasn't checked against measurements. A measured Sommerfeld coefficient is larger than the bare one, by the electrons' coupling to vibrations and spins.", "at_the_fermi_level_per_ev_and_atom": 0.54}, "run_times": ["r²SCAN ground state and Kubo–Greenwood sums in our DFT code (100 atoms): 442 s on 16 vCPUs (AMD EPYC)."]}